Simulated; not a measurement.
{"material": "amorphous Zn₅₈Ga₃₂Si₁₀ oxide", "nominal_atomic_percent": {"Ga": 14.16, "O": 55.75, "Si": 4.42, "Zn": 25.66}, "how_its_cells_were_made": "The learned potential PET-MAD-S 1.6 cooled 6 melts of about 99 atoms (starting temperature 2900 to 3200 K) at 65 to 70 K/ps, with its pressure corrected to DFT's, to 45% of their starting temperature, and then to 300 K in a few ps. VASP, in r²SCAN+rVV10 without spin, then relaxed each glass's atoms and volume at 0 K. Springs kept the hot anions from pairing. So fast a quench leaves more disorder than a real glass has, and the composition may really crystallise or unmix.", "cell": "Number 6 of 6. One cell's values scatter about the glass's.", "atoms_in_the_cell": {"Ga": 14, "O": 54, "Si": 4, "Zn": 25}, "structure": {"method": "A learned potential's quench, last relaxed in r²SCAN+rVV10 by our DFT code.", "cubic_cell_side_angstrom": 10.524, "positions_angstrom": {"Ga": [[4.7, 0.55, 3.87], [0.48, 4.77, 3.06], [1.41, 7.54, 4.47], [10.02, 8.81, 6.2], [3.07, 5.27, 5.65], [5.21, 3.99, 7.96], [8.06, 9.96, 3.97], [4.4, 1.91, 10.27], [7.13, 5.09, 0.3], [6.9, 9.01, 6.84], [1.66, 3.19, 0.47], [9.47, 3.59, 10.22], [0.2, 8.44, 9.34], [4.6, 8.08, 4.6]], "O": [[1.17, 9.22, 5.41], [8.21, 8.49, 2.87], [6.57, 6.85, 0.61], [4.62, 4.84, 4.24], [7.84, 0.91, 2.18], [6.53, 0.18, 4.55], [5.15, 2.25, 3.25], [3.61, 7.01, 9.11], [5.79, 7.06, 3.57], [6.67, 0.21, 7.54], [10.03, 3.32, 3.69], [4.42, 5.33, 6.98], [3.48, 3.28, 0.49], [1.4, 5.52, 4.51], [8.1, 3.68, 0.99], [1.65, 5.1, 7.26], [5.84, 4.77, 9.5], [1.87, 3.7, 2.42], [8.96, 2.64, 8.74], [1.21, 7.21, 10.25], [0.84, 1.8, 5.88], [10.16, 7.75, 7.75], [4.56, 2.35, 8.48], [6.08, 1.63, 0.43], [3.13, 7.17, 5.19], [4.37, 1.05, 5.67], [7.47, 5.26, 4.11], [8.36, 0.29, 10.17], [1.35, 8.19, 2.71], [9.35, 8.21, 0.06], [6.42, 9.54, 0.72], [3.23, 0.47, 10.28], [9.97, 6.07, 2.31], [8.64, 2.27, 5.92], [1.67, 2.11, 8.94], [8.22, 8.85, 5.6], [4.49, 9.33, 3.27], [0.84, 10.16, 9.39], [2.64, 0.84, 3.79], [3.69, 6.16, 1.52], [7.16, 7.82, 8.22], [5.24, 8.45, 6.29], [2.86, 10.51, 7.69], [2.88, 3.4, 5.61], [0.7, 4.57, 10.19], [6.31, 3.29, 6.57], [9.59, 0.47, 4.34], [10.14, 7.22, 5.06], [5.92, 4.68, 2.05], [0.0, 2.34, 0.77], [0.06, 10.44, 1.91], [8.7, 5.42, 9.68], [8.88, 5.13, 6.58], [9.66, 0.09, 6.99]], "Si": [[7.17, 0.44, 0.75], [2.18, 0.55, 9.05], [5.95, 5.43, 3.51], [9.86, 1.18, 5.79]], "Zn": [[4.74, 3.01, 5.08], [10.08, 6.19, 0.37], [2.02, 5.91, 8.98], [2.35, 0.25, 5.78], [8.52, 6.47, 8.0], [9.72, 1.68, 2.58], [2.28, 7.28, 1.31], [4.74, 6.27, 10.43], [8.08, 3.63, 7.45], [6.64, 2.75, 2.09], [1.78, 3.07, 7.27], [1.85, 2.59, 4.14], [3.81, 4.33, 2.16], [8.69, 6.81, 3.81], [8.64, 3.97, 4.86], [10.22, 0.54, 0.14], [9.92, 8.6, 1.92], [6.73, 1.46, 5.93], [1.67, 10.11, 2.87], [8.37, 0.85, 8.34], [0.15, 5.72, 6.27], [7.45, 8.27, 10.08], [4.71, 0.64, 7.53], [6.18, 8.22, 2.08], [4.59, 7.19, 7.57]]}}, "density": {"method": "The volume that VASP's r²SCAN+rVV10 gave after the learned potential's quench.", "known_error": "It was 4% from the measured density (root mean square) in 45 oxide glasses and dense films.", "g_per_cm3": 5.11}, "thermal_conductivity": {"method": "Calculated by the harmonic theory of Allen and Feldman, in r²SCAN+rVV10 without spin, by our plane-wave PAW DFT code. That relaxed the cell's atoms again at its volume, to 0.003 eV/Å, and found its force constants by perturbation theory, at 500 eV and Γ. They were interpolated to 4×4×4 wavevectors, with the long-ranged forces of the Born charges. A mode's diffusivity sums its couplings to the others by the heat flux, and we gave that sum's delta function a Gaussian's standard deviation of 1 meV, which is four spacings of the lower half of the modes. The modes have Bose–Einstein statistics, and the structure is frozen at every temperature. Anharmonicity, the long free paths of sound waves, any electrons' heat and a film's interfaces are left out.", "known_error": "It usually reads low, and it failed its check on films. For about 55 bulk oxide glasses at room temperature, it gave a median 0.8 of the measured value, and 0.65 to 1.1 for eight in ten. About a quarter of those were measured as diffusivities, which we multiplied by our own heat capacities. For 19 oxide and nitride films the median was 0.8 too, but that range was 0.5 to 1.6, and it predicted the changes between one laboratory's films no better than assuming none. In–Zn and In–Ga–Zn oxides read 0.45 to 0.75, and no oxide of Hf or Zr could be checked. Other temperatures are nearly unchecked, and the cold values can be much lower still, as Si₃N₄'s was at 100 K.", "at_300_k_w_per_m_k": 0.797, "along_x_y_and_z_at_300_k_w_per_m_k": [0.807, 0.868, 0.717], "by_temperature_w_per_m_k": {"100 K": 0.47, "150 K": 0.608, "200 K": 0.697, "250 K": 0.756, "300 K": 0.797, "400 K": 0.848, "500 K": 0.876, "600 K": 0.893}}, "dielectric_response": {"method": "Perturbation theory in r²SCAN+rVV10 by our DFT code, on a shifted 2×2×2 mesh, with the ions' part from the harmonic modes at Γ. One soft mode can dominate that part in a cell.", "known_error": "These weren't themselves checked against measurements. In 356 oxide cells both constants were a median 2% above those of a method in VASP, whose static constant erred by about 25% against measured oxides. That one was 1.6 to 1.8 times too high for five of nine films with much La or Zr, and only 0.4 to 0.6 of the four highest measured constants, those of Nb₂O₅, SrTa₂O₆, LaLuO₃ and a bismuth borate.", "electronic_dielectric_constant": 3.65, "static_dielectric_constant": 14.5, "mean_born_charges_e": {"Ga": 2.89, "O": -1.96, "Si": 3.22, "Zn": 2.11}}, "run_times": ["r²SCAN+rVV10 relaxation, perturbation theory with a field and Allen–Feldman sums in our DFT code (97 atoms): 656 s on 16 vCPUs (AMD EPYC)."]}